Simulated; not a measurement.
{"material": "amorphous Hf₀.₉P₀.₁O₂.₀₅ on 3C-SiC", "family": "amorphous insulators on silicon, germanium and other cubic channels", "design": {"channel": "3C-SiC", "host": "Hf", "guest": "P", "share": 0.1, "nitrogen": 0}, "what": "one cell of amorphous Hf₀.₉P₀.₁O₂.₀₅", "formula": "Hf32O74P4", "method": "Quenched from the melt with the learned potential PET-MAD, which also gave the vibrations, and relaxed with its cell in r²SCAN (our DFT code). The gap with vibrations is from one snapshot, so its difference from the gap at rest is noisy. A gap is at Γ. It passes over one filled level for every 20 anions, and up to as many empty ones that are spread over fewer than ten atoms. The optical permittivity is from r²SCAN in VASP.", "check_against_measurements": {"summary": "This method failed its check, against internal photoemission from one group on 12 channels and photoemission from seven groups on silicon. Between channels, a change in the insulator's conduction edge over the channel's valence edge was 0.68 eV off (root mean square), where 0.5 was allowed and predicting no change gives 0.70. A change of insulator was 0.69 eV off for electrons, against 0.64, and 0.87 for holes, against 0.92. Without silica, both were about twice as far off as predicting no change. Against internal photoemission, the conduction edges of insulators other than silica lay 0.5 eV too low on silicon, on average, and 0.5 eV too high on germanium. Barriers for holes were 0.7 eV too high on average, and Al₂O₃'s and HfO₂'s on silicon 0.9 to 2.3 eV too high. Nine of the alloy channels weren't compared, SiGe among them. The channel's gap, which the barrier for electrons subtracts, is unchecked, as are the density, the permittivity and the bonds.", "properties": {}}, "caveats": ["By our own rule, a cell is partly crystallised if its cations' strongest Bragg peak is over half a perfect crystal's. Glassy ones have 0.15 to 0.4 of it, and some lie between.", "The hybrid's gaps of these glasses can miss those of real films by about 2 eV either way. Silica's is 9.9 eV against a measured 8.9 (Afanas'ev and Stesmans, 2000)."], "quench_ps": 13.8, "partly_crystallised": false, "density_g_cm3": 7.996, "optical_permittivity_zz": 3.788, "gap_ev": {"r2scan": 4.644, "hse06": 5.748, "dielectric_dependent_pbe0": 6.654, "dielectric_dependent_pbe0_with_vibrations": 6.31}, "cations": {"Hf": {"anions_around": 6.312, "median_bond_angstrom": 2.102}, "P": {"anions_around": 4.0, "median_bond_angstrom": 1.53}}, "largest_force_left_ev_angstrom": 0.026, "structure_from_learned_potential": {"lattice_angstrom": [[11.39, 0.0, 0.0], [0.0, 11.39, 0.0], [0.0, 0.0, 11.39]], "sites_fractional": [["Hf", 0.4152, 0.626, 0.1091], ["O", 0.4972, 0.754, 0.9953], ["O", 0.3581, 0.9968, 0.311], ["Hf", 0.6769, 0.5475, 0.2967], ["O", 0.2438, 0.2639, 0.0856], ["O", 0.9269, 0.9971, 0.566], ["O", 0.4057, 0.284, 0.8834], ["P", 0.9751, 0.6658, 0.6852], ["O", 0.6002, 0.6121, 0.6685], ["O", 0.9846, 0.0904, 0.3753], ["O", 0.1527, 0.6244, 0.4188], ["O", 0.7408, 0.2376, 0.2845], ["O", 0.2992, 0.0602, 0.0374], ["O", 0.2406, 0.8642, 0.882], ["O", 0.6556, 0.6493, 0.4493], ["Hf", 0.1714, 0.6638, 0.2531], ["O", 0.0302, 0.5548, 0.7372], ["O", 0.9654, 0.2808, 0.6306], ["Hf", 0.0528, 0.1148, 0.6445], ["Hf", 0.7809, 0.4709, 0.9018], ["O", 0.7227, 0.8296, 0.5561], ["Hf", 0.243, 0.2078, 0.9126], ["Hf", 0.6358, 0.8284, 0.1292], ["O", 0.1945, 0.4111, 0.6523], ["P", 0.9078, 0.9971, 0.4287], ["O", 0.6911, 0.9243, 0.9917], ["O", 0.212, 0.1563, 0.2732], ["O", 0.4645, 0.4519, 0.1592], ["O", 0.5797, 0.8374, 0.3135], ["Hf", 0.0596, 0.3815, 0.7706], ["Hf", 0.3794, 0.1346, 0.1928], ["O", 0.2351, 0.4153, 0.2574], ["O", 0.2163, 0.8314, 0.3701], ["O", 0.0884, 0.9764, 0.7585], ["Hf", 0.8066, 0.2715, 0.6982], ["Hf", 0.8181, 0.2854, 0.1412], ["O", 0.0803, 0.1346, 0.9673], ["P", 0.3036, 0.4793, 0.6195], ["O", 0.5963, 0.6507, 0.1749], ["O", 0.736, 0.909, 0.7729], ["O", 0.926, 0.93, 0.9647], ["Hf", 0.5356, 0.6334, 0.8403], ["Hf", 0.5514, 0.7727, 0.5958], ["O", 0.6005, 0.4307, 0.8488], ["O", 0.8658, 0.1055, 0.7532], ["Hf", 0.676, 0.294, 0.4346], ["Hf", 0.7484, 0.8107, 0.3815], ["Hf", 0.3894, 0.415, 0.3265], ["P", 0.2165, 0.936, 0.77], ["O", 0.697, 0.3783, 0.0347], ["Hf", 0.0882, 0.152, 0.1435], ["O", 0.8162, 0.753, 0.0688], ["O", 0.3667, 0.6368, 0.2904], ["Hf", 0.3722, 0.9014, 0.0023], ["Hf", 0.1764, 0.01, 0.3601], ["Hf", 0.6009, 0.0776, 0.9791], ["O", 0.1638, 0.068, 0.5247], ["Hf", 0.1519, 0.4258, 0.1063], ["O", 0.5134, 0.2037, 0.0764], ["O", 0.5594, 0.9648, 0.608], ["O", 0.8782, 0.6352, 0.596], ["O", 0.5102, 0.9736, 0.1161], ["O", 0.3349, 0.7999, 0.1488], ["O", 0.0013, 0.311, 0.1408], ["O", 0.0514, 0.5362, 0.2089], ["O", 0.2854, 0.6117, 0.6299], ["O", 0.7816, 0.4293, 0.4466], ["O", 0.4807, 0.9858, 0.8853], ["O", 0.2397, 0.5846, 0.0938], ["O", 0.9146, 0.1021, 0.1242], ["O", 0.4342, 0.2484, 0.3111], ["O", 0.4075, 0.7758, 0.4939], ["Hf", 0.516, 0.3736, 0.0072], ["O", 0.2623, 0.8761, 0.6601], ["O", 0.8043, 0.4646, 0.2046], ["O", 0.9119, 0.532, 0.9927], ["O", 0.8105, 0.4541, 0.7262], ["O", 0.7708, 0.9027, 0.2207], ["O", 0.0889, 0.978, 0.2006], ["O", 0.0649, 0.743, 0.6234], ["O", 0.2901, 0.0534, 0.7838], ["O", 0.7558, 0.1664, 0.9972], ["O", 0.5709, 0.4262, 0.3743], ["O", 0.0274, 0.7533, 0.1764], ["O", 0.6425, 0.3647, 0.6153], ["O", 0.1525, 0.379, 0.9193], ["O", 0.3482, 0.4428, 0.4988], ["O", 0.8133, 0.6707, 0.2958], ["Hf", 0.7328, 0.5345, 0.5819], ["Hf", 0.7437, 0.9957, 0.6258], ["O", 0.8971, 0.3095, 0.8642], ["O", 0.9357, 0.8739, 0.3794], ["O", 0.1367, 0.2167, 0.7626], ["O", 0.4389, 0.5356, 0.9546], ["Hf", 0.4659, 0.0551, 0.7208], ["O", 0.4313, 0.1997, 0.6362], ["Hf", 0.2166, 0.7374, 0.532], ["Hf", 0.4024, 0.823, 0.3217], ["Hf", 0.9058, 0.6108, 0.1499], ["Hf", 0.9323, 0.9029, 0.1451], ["O", 0.7723, 0.0036, 0.4245], ["O", 0.4027, 0.4596, 0.7101], ["O", 0.5991, 0.1599, 0.7971], ["O", 0.7063, 0.6443, 0.8873], ["Hf", 0.9095, 0.105, 0.9305], ["O", 0.482, 0.7745, 0.7533], ["O", 0.7326, 0.1726, 0.5661], ["Hf", 0.8043, 0.8082, 0.8935], ["Hf", 0.5092, 0.3215, 0.7291], ["O", 0.9239, 0.7354, 0.788]]}, "structure_after_r2scan": {"lattice_angstrom": [[11.087, -0.067, -0.259], [-0.067, 11.37, -0.005], [-0.259, -0.005, 11.571]], "sites_fractional": [["Hf", 0.4231, 0.62, 0.1126], ["O", 0.4859, 0.7668, 0.0282], ["O", 0.3835, 0.9954, 0.3286], ["Hf", 0.6971, 0.5374, 0.2965], ["O", 0.2391, 0.2766, 0.069], ["O", 0.9194, 0.0016, 0.5802], ["O", 0.4009, 0.2977, 0.8824], ["P", 0.9801, 0.6798, 0.685], ["O", 0.6018, 0.6076, 0.6501], ["O", 0.9984, 0.0909, 0.4078], ["O", 0.161, 0.6316, 0.413], ["O", 0.7316, 0.2393, 0.2782], ["O", 0.2866, 0.0519, 0.0857], ["O", 0.2151, 0.8794, 0.9019], ["O", 0.6883, 0.642, 0.4395], ["Hf", 0.1797, 0.6729, 0.2448], ["O", 0.0436, 0.5728, 0.7379], ["O", 0.9488, 0.2701, 0.6162], ["Hf", 0.0644, 0.1201, 0.6218], ["Hf", 0.7873, 0.4617, 0.8957], ["O", 0.7108, 0.8348, 0.5429], ["Hf", 0.2279, 0.2387, 0.8979], ["Hf", 0.6439, 0.8171, 0.1237], ["O", 0.187, 0.4185, 0.643], ["P", 0.9111, 0.995, 0.4437], ["O", 0.6826, 0.9187, 0.9833], ["O", 0.237, 0.1628, 0.2747], ["O", 0.4669, 0.4425, 0.1595], ["O", 0.589, 0.8265, 0.3004], ["Hf", 0.0389, 0.3936, 0.748], ["Hf", 0.4085, 0.1267, 0.209], ["O", 0.238, 0.4092, 0.2463], ["O", 0.2229, 0.8404, 0.3745], ["O", 0.081, 0.9862, 0.7463], ["Hf", 0.7923, 0.2637, 0.6863], ["Hf", 0.8228, 0.282, 0.1444], ["O", 0.0825, 0.1367, 0.9559], ["P", 0.3014, 0.4843, 0.6156], ["O", 0.6116, 0.6367, 0.1698], ["O", 0.7008, 0.8746, 0.7515], ["O", 0.916, 0.9333, 0.9517], ["Hf", 0.5309, 0.5953, 0.8143], ["Hf", 0.5553, 0.7808, 0.6208], ["O", 0.6061, 0.4153, 0.8425], ["O", 0.8209, 0.0969, 0.7569], ["Hf", 0.6473, 0.2826, 0.4189], ["Hf", 0.761, 0.8045, 0.3799], ["Hf", 0.3898, 0.4266, 0.3286], ["P", 0.2074, 0.9544, 0.7922], ["O", 0.7058, 0.3795, 0.0332], ["Hf", 0.1128, 0.1484, 0.1321], ["O", 0.8117, 0.7497, 0.0569], ["O", 0.3792, 0.623, 0.2936], ["Hf", 0.3592, 0.9035, 0.0253], ["Hf", 0.1945, 0.0194, 0.364], ["Hf", 0.5919, 0.0728, 0.9798], ["O", 0.1944, 0.0665, 0.5304], ["Hf", 0.1433, 0.4303, 0.0963], ["O", 0.5117, 0.2041, 0.0776], ["O", 0.5397, 0.9686, 0.6135], ["O", 0.8812, 0.6414, 0.595], ["O", 0.513, 0.9825, 0.124], ["O", 0.3205, 0.7955, 0.1703], ["O", 0.0096, 0.3052, 0.1378], ["O", 0.0584, 0.5423, 0.2069], ["O", 0.2877, 0.6168, 0.626], ["O", 0.7772, 0.4139, 0.446], ["O", 0.4576, 0.9778, 0.8965], ["O", 0.242, 0.5871, 0.09], ["O", 0.9271, 0.0996, 0.1125], ["O", 0.473, 0.2491, 0.3333], ["O", 0.4132, 0.7758, 0.5022], ["Hf", 0.5201, 0.3714, 0.0102], ["O", 0.2877, 0.9062, 0.6974], ["O", 0.8231, 0.4585, 0.2039], ["O", 0.9231, 0.5227, 0.9921], ["O", 0.8333, 0.4479, 0.7184], ["O", 0.7874, 0.8997, 0.2181], ["O", 0.0887, 0.9865, 0.2161], ["O", 0.0713, 0.7583, 0.6242], ["O", 0.2724, 0.0756, 0.82], ["O", 0.7507, 0.1644, 0.0019], ["O", 0.5702, 0.4446, 0.379], ["O", 0.0338, 0.7603, 0.1656], ["O", 0.6339, 0.3592, 0.6172], ["O", 0.1328, 0.3944, 0.9022], ["O", 0.3467, 0.4437, 0.5001], ["O", 0.828, 0.6715, 0.2854], ["Hf", 0.7372, 0.5268, 0.5713], ["Hf", 0.728, 0.9961, 0.6217], ["O", 0.8883, 0.2975, 0.8556], ["O", 0.9454, 0.8713, 0.4055], ["O", 0.1257, 0.2314, 0.7454], ["O", 0.4527, 0.5367, 0.9586], ["Hf", 0.4357, 0.0412, 0.7274], ["O", 0.3998, 0.1895, 0.6474], ["Hf", 0.2162, 0.743, 0.5263], ["Hf", 0.4139, 0.8196, 0.3326], ["Hf", 0.9094, 0.6132, 0.1425], ["Hf", 0.936, 0.9105, 0.1308], ["O", 0.7748, 0.0041, 0.419], ["O", 0.4046, 0.4627, 0.7111], ["O", 0.5755, 0.1515, 0.8053], ["O", 0.7061, 0.6295, 0.8746], ["Hf", 0.9028, 0.1131, 0.9237], ["O", 0.4808, 0.7517, 0.7692], ["O", 0.7039, 0.1649, 0.5564], ["Hf", 0.793, 0.8055, 0.8829], ["Hf", 0.5005, 0.3057, 0.7283], ["O", 0.9257, 0.7481, 0.7834]]}, "run_times": ["r²SCAN and HSE06 on the channel's crystal in our DFT code (8 atoms): 9 s on 16 vCPUs (AMD EPYC).", "melt, quench and vibrations of the glass with PET-MAD, 6 runs (110 atoms): 2,249 to 2,726 s each on 4 vCPUs (AMD EPYC).", "r²SCAN relaxation of the glass in our DFT code, 6 runs (110 atoms): 255 to 842 s each on 16 vCPUs (AMD EPYC).", "levels of the glass in our DFT code, once with HSE06 and twice with dielectric-dependent PBE0, 6 runs (110 atoms): 584 to 987 s each on 16 vCPUs (AMD EPYC, Intel Xeon).", "melt and quench of the insulator on the channel with PET-MAD, 10 runs (226 atoms): 1,140 to 4,640 s each on 16 vCPUs (AMD EPYC).", "r²SCAN relaxation of the stack in our DFT code, 10 runs (226 atoms): 101 to 424 s each on 16 vCPUs (AMD EPYC, Intel Xeon)."]}